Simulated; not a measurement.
{"formula": "HgTiVI6", "space_group": "P312", "property": "band gap", "method": {"name": "HSE06, without phonons or spin–orbit coupling, but for the values that name the coupling", "program": "dft", "known_error": "In our tests on 44 magnetic insulators of 3d metals, HSE06 missed the measured gap, mostly an edge of absorption, by 0.7 eV on average, and was usually too wide."}, "notes": ["The least direct gap is taken within one spin.", "HSE06 can hold up moments and open a false gap in a compound that is really a metal, as many with one d electron or a mixed valence are.", "That is with the moments along c, and is only an estimate, since a magnet's band edges may be other states in the two methods.", "The remaining notes are on the crystal's structure and ground state.", "r²SCAN+U+rVV10 can choose the wrong magnetic order, or give one to a crystal that really has none."], "caution": "The crystal's structure or ground state is in some doubt; see the notes after the results.", "structure": {"cell": {"a": 7.141, "c": 8.037}, "sites": [["Hg", "1a", 0, 0, 0], ["Ti", "1d", "1/3", "2/3", 0.5], ["V", "1f", "2/3", "1/3", 0.5], ["I", "6l", 0.0074, 0.3654, 0.2987]], "relaxed_in": "r²SCAN+U+rVV10 (U = 1.4 eV on Ti and 1 eV on V)", "starting_structure": "a calculated one from the Alexandria database"}, "values": {"band_gap_eV": 0.56, "gap_type": "indirect", "valence_top_at": "A", "conduction_bottom_at": "L", "least_direct_gap_eV": 0.68, "least_direct_gap_at": "A", "band_gap_with_spin_orbit_eV": 0.54, "sizes_of_the_largest_moments_within_atomic_spheres_μB": {"V": 2.66}}, "ground_state": {"method": "r²SCAN+U+rVV10", "program": "dft", "energy_above_hull_meV_per_atom": 146, "band_gap_eV": 0.22, "band_gap_with_spin_orbit_eV": 0.2, "magnetic_order": "ferromagnetic", "kind_of_order_is_decided_in_this_method": false}, "notes_on_the_results": {"notes": ["Both edges belong to the majority spin.", "The gap with spin–orbit coupling is HSE06's, less the 0.02 eV that the coupling takes from the gap in r²SCAN+U+rVV10 on this structure.", "The coupling changes the ground state's gap by at most a third, and on average narrows its direct gaps by under a third of the least one, so the bands are taken not to be inverted by it.", "The remaining notes are on the crystal's structure and ground state.", "The crystal's relaxation began in space group C2 with 9 atoms in the primitive cell, and ended within 0.03 Å of the higher symmetry of space group P312.", "The crystal's strongest bonds, judged by their lengths, formed layers before its relaxation, and now form a three-dimensional network.", "The magnetic order is undecided, since the lowest states are too close to rank with confidence.", "The gap depends on the order: in r²SCAN+U+rVV10 and on the same k-points, another state, with opposed spins and no net moment, has a gap that is 0.08 eV wider."]}, "run_times": {"this_property": ["HSE06 single point with band energies, 2 runs (9 atoms, 3×3×3 k-mesh, bands at 3 k-points, spin-polarised): 65 s to 1.7 min each on 16 vCPUs (Intel Xeon).", "PBEsol+U single point (9 atoms, 2×2×2 k-mesh, spin-polarised): 14 s on 4 vCPUs (Intel Xeon).", "HSE06 single point (9 atoms, 3×3×3 k-mesh, spin-polarised): 29 s on 16 vCPUs (Intel Xeon).", "Together these used 53 vCPU-minutes."]}}